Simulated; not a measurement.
{"formula": "GaSi3C3N", "space_group": "Pm", "property": "band gap", "method": {"name": "HSE06, without phonons or spin–orbit coupling, but for the values that name the coupling", "program": "dft", "known_error": "In our tests on 150 semiconductors to which it gave 1 to 4 eV, HSE06 missed the measured gap by 0.3 eV on average, and was up to about 1 eV too narrow in ionic ones."}, "notes": ["HSE06's band edges were sought on its k-mesh, at points where the ground state's bands lie at or near their edges, and where its own levels pointed to a narrower gap. So a place that symmetry doesn't fix is usually taken from those bands, and is only rough.", "Coordinates of k are in the reciprocal axes of the conventional cell."], "values": {"band_gap_eV": 3.6, "gap_type": "indirect", "valence_top_at": "Γ", "conduction_bottom_at": "near k = (0.38, 0.5, −0.5)", "least_direct_gap_eV": 4.21, "least_direct_gap_at": "Γ", "band_gap_with_spin_orbit_eV": 3.6}, "structure": {"cell": {"a": 5.072, "b": 3.092, "c": 5.364, "beta": 90.24}, "sites": [["Ga", "1a", 0, 0, 0], ["Si", "1a", 0.4933, 0, 0.6675], ["Si", "1b", 0.5005, 0.5, 0.1738], ["Si", "1b", 0.9893, 0.5, 0.5014], ["C", "1a", 0.3956, 0, 0.0061], ["C", "1a", 0.8629, 0, 0.652], ["C", "1b", 0.3637, 0.5, 0.5009], ["N", "1b", 0.8582, 0.5, 0.1903]], "relaxed_in": "r²SCAN", "starting_structure": "a calculated one from the Alexandria database"}, "ground_state": {"method": "r²SCAN", "program": "dft", "energy_above_hull_meV_per_atom": 43, "band_gap_eV": 3.03, "magnetic_order": "none"}, "notes_on_the_results": {"notes": ["Spin–orbit coupling doesn't change the gap in r²SCAN on this structure, and so is taken not to change HSE06's."]}, "run_times": {"this_property": ["HSE06 single point with band energies (8 atoms, 72 k-points, bands at 4 k-points): 7 s on 16 vCPUs (AMD EPYC).", "r²SCAN+SOC single point with band energies (8 atoms, 108 k-points, with a search for the band edges over many further k-points): 11 s on 16 vCPUs (AMD EPYC).", "Together these used 4.8 vCPU-minutes.", "Of these, the runs added for a study of the band edges with spin–orbit coupling (methods run: r²SCAN+SOC) used 2.9 vCPU-minutes.", "A calculation may also rest on runs that weren't added for it."]}}